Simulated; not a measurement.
{"formula": "Fe3NiN", "space_group": "Pm-3m", "property": "magnetocrystalline anisotropy and orbital moments", "method": {"name": "r²SCAN with spin–orbit coupling, by second variation with a local stand-in for r²SCAN's exchange–correlation kernel in the spins' response", "program": "dft", "known_error": "We haven't tested its orbital moments against measurements."}, "notes": ["Orbital moments are means over a site's atoms, within atomic spheres, in second variation, and positive where parallel to the atom's spin.", "The finest k-mesh has 686 points, with 43 empty bands and a smearing of 0.1 eV.", "The remaining notes are on the crystal's structure and ground state.", "r²SCAN can give a metal moments that are too large, or that the real one lacks, and can choose the wrong order."], "caution": "The crystal's structure or ground state is in some doubt; see the notes after the results.", "values": {"anisotropy_constant_MJ_per_m3": null, "spin_magnetisation_T": 1.92, "orbital_moments_μB": {"spins along a": {"Fe": 0.053, "Ni": 0.074, "N": 0.002}}}, "measured": ["Measured: saturation moment per atom 1.44 μB.", "Measured: saturation moment per atom 1.43 μB (powder)."], "structure": {"cell": {"a": 3.766}, "sites": [["Fe", "3c", 0, 0.5, 0.5], ["Ni", "1a", 0, 0, 0], ["N", "1b", 0.5, 0.5, 0.5]], "relaxed_in": "r²SCAN", "starting_structure": "a calculated one from the Materials Project"}, "ground_state": {"method": "r²SCAN", "program": "dft", "energy_above_hull_meV_per_atom": 57, "magnetic_order": "ferromagnetic"}, "notes_on_the_results": {"notes": ["Spin–orbit coupling is added to the collinear state by second variation. In r²SCAN the spin moments within atomic spheres are Fe 2.55, Ni 0.83, N 0.05 μB.", "The crystal and its order are cubic, so to second order in the coupling no direction is favoured. The fourth-order constant that is left isn't calculated. In a metal it is usually some hundredths of a MJ/m³, but can be much more where an atom has a large orbital moment.", "The remaining notes are on the crystal's structure and ground state.", "Learned potentials relaxed some other structures of this formula and put them higher, and DFT didn't calculate them, so one may still be lower."]}, "run_times": {"this_property": ["r²SCAN single point with force-theorem magnetic anisotropy (5 atoms, 686 k-points, spin-polarised): 20 s on 4 vCPUs (AMD EPYC)."]}}